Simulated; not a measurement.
{"formula": "Cs2CuFe3F12", "space_group": "P-1", "property": "magnetic ground state among collinear orders", "method": {"name": "r²SCAN+U (U = 2.5 eV on Fe)", "program": "dft", "known_error": "On oxides and halides with a U in our tests, it told rightly whether a magnet has a net moment or is an antiferromagnet in 158 of 184, missed measured ordered moments by 0.3 μB on average, and gave an order to 10 of 11 that really have none. Its competing phases and elements may have used any of our builds. Put on one zero, their energies agreed within 0.13 meV per atom in nine of ten, but about one magnetic run in fifty ended in another state."}, "notes": ["The moments are spins alone, and a site's is that within a sphere whose radius is about 0.4 of its atom's shortest bond.", "A label such as Fe2 counts that element's sites, in the structure's order.", "With a U, an order of the d orbitals can distort a crystal far more than it really does."], "caution": "Some of these results are doubtful; see the notes after them.", "structure": {"cell": {"a": 7.207, "b": 7.318, "c": 7.45, "alpha": 91.33, "beta": 118.03, "gamma": 119.27}, "sites": [["Cs", "2i", 0.2565, 0.3739, 0.6318], ["Cu", "1a", 0, 0, 0], ["Fe", "1c", 0, 0.5, 0], ["Fe", "1d", 0.5, 0, 0], ["Fe", "1f", 0.5, 0, 0.5], ["F", "2i", 0.1261, 0.3155, 0.0738], ["F", "2i", 0.242, 0.6899, 0.3022], ["F", "2i", 0.2441, 0.0706, 0.9327], ["F", "2i", 0.25, 0.6625, 0.9337], ["F", "2i", 0.2764, 0.0869, 0.3456], ["F", "2i", 0.3546, 0.9201, 0.6708]], "relaxed_in": "r²SCAN+U (U = 2.5 eV on Fe)", "starting_structure": "a calculated one from the Alexandria database"}, "values": {"magnetic_order": "ferrimagnetic", "kind_of_order_is_decided_in_this_method": false, "net_moment_μB_per_formula_unit": 3.0, "magnetisation_T": 0.12, "site_moments_μB": {"Cu": -0.77, "Fe2": 3.45, "Fe1": 4.05, "Fe3": -4.04, "F4": 0.11, "F6": -0.07, "F5": -0.1, "F1": 0.05}, "list_of_orders": [{"order": "spins opposed in none of the Cu–Fe pairs at 3.61 Å, half of the Fe–Fe pairs at 3.68 Å, half of the Cu–Fe pairs at 3.72 Å and 2/3 of the Fe–Fe pairs at 6.34 Å", "energy_meV_per_magnetic_atom": -28}, {"order": "spins opposed in none of the Cu–Fe pairs at 3.61 Å, half of the Fe–Fe pairs at 3.68 Å, half of the Cu–Fe pairs at 3.72 Å and 1/3 of the Fe–Fe pairs at 6.34 Å", "energy_meV_per_magnetic_atom": -27}, {"order": "spins opposed in half of the Cu–Fe pairs at 3.61 Å, half of the Fe–Fe pairs at 3.68 Å, half of the Cu–Fe pairs at 3.72 Å and 1/3 of the Fe–Fe pairs at 6.34 Å", "energy_meV_per_magnetic_atom": -24}, {"order": "the ground state's order (spins opposed in all of the Cu–Fe pairs at 3.61 Å, half of the Fe–Fe pairs at 3.68 Å, half of the Cu–Fe pairs at 3.72 Å and 2/3 of the Fe–Fe pairs at 6.34 Å)", "energy_meV_per_magnetic_atom": -23}, {"order": "Cu opposed to Fe (spins opposed in all of the Cu–Fe pairs at 3.61 Å, none of the Fe–Fe pairs at 3.68 Å, all of the Cu–Fe pairs at 3.72 Å and none of the Fe–Fe pairs at 6.34 Å)", "energy_meV_per_magnetic_atom": -1.2}, {"order": "parallel spins", "energy_meV_per_magnetic_atom": 0}]}, "ground_state": {"method": "r²SCAN+U", "program": "dft", "energy_above_hull_meV_per_atom": 0}, "notes_on_the_results": {"notes": ["By their coarse meshes of k-points, the list's energies can be several meV off.", "The crystal's relaxation began in space group R-3m with 18 atoms in the primitive cell, and didn't keep that symmetry.", "The magnetic order is undecided, since the runs disagree on how the lowest states rank. One of them has a net moment of 5.0 μB per formula unit, and the values are for another. Spins are opposed in all of the Cu–Fe2 pairs at 3.60 Å and in all of the Cu–Fe1 pairs at 3.66 Å. The pairs that F bridges at over 140° are Fe–F–Fe at 3.76 Å (145°), all opposed.", "This is the lowest state found from 17 collinear starts. The list's distances and energies, per Cu or Fe atom, are from rougher runs with fewer k-points, on the structure relaxed from parallel spins. With the two compared states relaxed and with the full k-points, this state lies 36 meV per Cu or Fe atom below parallel spins. The order that is lowest in the list was relaxed too, and ended clearly higher. The list leaves out further states, from −24 up. In the list, the state at −23 is a metal.", "The electrons with a U may settle in several states, and this is the lowest that a search found in this cell. The orbitals with a U have less symmetry than the starting structure, and the atoms were free to follow.", "The crystal has moments on Cu, which has no U, and in our tests on such compounds the gap in r²SCAN+U was typically a third of HSE06's."]}}